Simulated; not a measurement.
{"formula": "LaHfAuAs3", "space_group": "P2_1/m", "property": "Bader charges", "method": {"name": "r²SCAN, with Bader's analysis of the density", "program": "our DFT code", "known_error": "In our tests on over 100 crystals, our DFT code's and VASP's mean charges of an element differed by 0.01 e in the median, and by about 0.3 e at most, in perchlorates, where our DFT code's match a calculation with all the electrons."}, "notes": ["Sites are numbered by element in the order of the structure's list, and are given only where an element's atoms differ by 0.05 e or more.", "A Bader charge is not an oxidation state: in a salt it's usually smaller, and in an alloy it also counts how the atoms share the space.", "Our own script averages the atoms' charges, and gives any maximum of the density on a bond between two like atoms of a non-metal or metalloid to those atoms.", "Electrons between the atoms, as in an electride, count as an atom's unless the density has a maximum there.", "The values leave out spin–orbit coupling."], "structure": {"cell": {"a": 7.86, "b": 3.992, "c": 9.156, "beta": 105.99}, "sites": [["La", "2e", 0.2132, 0.25, 0.2458], ["Hf", "2e", 0.6808, 0.25, 0.1626], ["Au", "2e", 0.1185, 0.25, 0.5783], ["As", "2e", 0.0926, 0.25, 0.8621], ["As", "2e", 0.5597, 0.25, 0.8555], ["As", "2e", 0.6958, 0.25, 0.4648]], "relaxed_in": "r²SCAN", "starting_structure": "a calculated one from the Alexandria database"}, "values": {"mean_charges_e": {"La": 1.67, "Hf": 1.84, "Au": -0.44, "As": -1.02}, "charges_of_unlike_sites_e": {"As1": -1.19, "As2": -1.34, "As3": -0.54}, "mean_basin_volumes_Å3": {"La": 21.9, "Hf": 13.9, "Au": 21.6, "As": 26.9}}, "ground_state": {"method": "r²SCAN", "program": "our DFT code", "energy_above_hull_meV_per_atom": 40, "magnetic_order": "none"}, "run_times": {"this_property": ["Our DFT code, r²SCAN single point with Bader charges (12 atoms, 320 k-points): 24 s on 16 vCPUs (AMD EPYC)."]}}